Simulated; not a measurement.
{"series": "A molecule parts over two of the surface's atoms (the proton's relay: none; the surface: bare cubic TaN(100), distorted; the atoms to which its halves are drawn: Ta and N)", "what_changes": "the etchant", "about": "These values are gathered from the members' own records, and the series may have further members that aren't given here. A pair of members is compared in the methods that have both. The methods disagree on it if two put it in opposite orders, each by more than any stated margin, and it's otherwise too close to tell if one is within that margin. Signs are counted likewise. A percentage is null where the mean size is within the margin. Agreement between methods doesn't show that they're right.", "quantities": [{"quantity": "the largest rise on the whole way from the reactants to the products, any desorption included, in eV", "methods_and_checks": ["Plane-wave PAW DFT on slabs in the DFT code, with no zero-point terms. A learned potential proposed the structures, r²SCAN+rVV10 converged them, and any other method is a single point on those. This sort of step hasn't been checked against measurements. Where 17 saddles from the same search were set against experiments, mostly for small molecules on silicon and metals, r²SCAN+rVV10's energy from the gas was off by 0.38 eV on average (70% of their mean size), and too low in 16. In a related check of 14 measured bonds of H, O, Cl and I atoms to metals, r²SCAN+rVV10 overbound by a mean 12% (28% in the four with a halogen), where RPBE erred by 5%. RPBE has no dispersion term, so can put a state that dispersion binds, as it does a large adsorbed molecule, far too high. The methods' agreement is therefore also counted without it."], "members": [{"member": "HBr", "note": "No saddle was found. Its own record lists a doubt.", "r²SCAN+rVV10": 0.0}, {"member": "HCl", "note": "No saddle was found. Its own record lists a doubt.", "r²SCAN+rVV10": 0.0}, {"member": "HF", "note": "No saddle was found. Its own record lists a doubt.", "r²SCAN+rVV10": 0.0}]}, {"quantity": "the reaction energy, in eV", "methods_and_checks": ["Plane-wave PAW DFT on slabs in the DFT code, with no zero-point terms. A learned potential proposed the structures, r²SCAN+rVV10 converged them, and any other method is a single point on those. This sort of step hasn't been checked against measurements. Where 17 saddles from the same search were set against experiments, mostly for small molecules on silicon and metals, r²SCAN+rVV10's energy from the gas was off by 0.38 eV on average (70% of their mean size), and too low in 16. In a related check of 14 measured bonds of H, O, Cl and I atoms to metals, r²SCAN+rVV10 overbound by a mean 12% (28% in the four with a halogen), where RPBE erred by 5%. RPBE has no dispersion term, so can put a state that dispersion binds, as it does a large adsorbed molecule, far too high. The methods' agreement is therefore also counted without it."], "members": [{"member": "HBr", "note": "Its own record lists a doubt. Its path ends as Br (on 1 Ta) + H (on 1 N).", "r²SCAN+rVV10": -2.41, "rev-vdW-DF2": -2.11, "RPBE": -1.71}, {"member": "HCl", "note": "Its own record lists a doubt. Its path ends as Cl (on 1 Ta) + H (on 1 N).", "r²SCAN+rVV10": -2.28, "rev-vdW-DF2": -1.99, "RPBE": -1.61}, {"member": "HF", "note": "Its own record lists a doubt. Its path ends as F (on 1 Ta) + H (on 1 N). It's to the lowest product found, which is at another bond or site than the path. The path's own is -1.65 eV in r²SCAN+rVV10. The lowest product also has Ta34–N93 parted, which its energy includes. The lowest product found is another form of F (on 1 Ta) + H (on 1 N). ", "r²SCAN+rVV10": -2.27, "rev-vdW-DF2": -1.99, "RPBE": -1.72}], "agreement": {"margin": 0.03, "all methods but RPBE": {"on_each_member's_sign": {"agree": 3, "disagree": 0}, "on_each_pair's_order": {"agree": 2, "disagree": 0, "too_close_to_tell": 1}}, "all methods": {"on_each_member's_sign": {"agree": 3, "disagree": 0}, "on_each_pair's_order": {"agree": 1, "disagree": 0, "too_close_to_tell": 2}}, "rev-vdW-DF2 against r²SCAN+rVV10": {"on_each_member's_sign": {"agree": 3, "disagree": 0}, "on_each_pair's_order": {"agree": 2, "disagree": 0, "too_close_to_tell": 1}, "mean_difference": 0.29, "mean_absolute_difference_as_percent_of_the_mean_size": 12.5, "mean_absolute_difference_in_changes_between_members_as_percent_of_their_mean_size": 14.3}, "RPBE against r²SCAN+rVV10": {"on_each_member's_sign": {"agree": 3, "disagree": 0}, "on_each_pair's_order": {"agree": 1, "disagree": 0, "too_close_to_tell": 2}, "mean_difference": 0.64, "mean_absolute_difference_as_percent_of_the_mean_size": 27.6, "mean_absolute_difference_in_changes_between_members_as_percent_of_their_mean_size": 107.1}}}]}